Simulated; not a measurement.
{"fragment": "H2", "formula": "H2", "covered_by": "Cl*, 9 in the cell, or 7.8 a nm²", "face": "NiSi₂(111)", "about": "Part of a network of reactions for the thermal atomic layer deposition of NiSi2 on itself. The slab was cut from the crystal at rev-vdW-DF2's lattice (a = 5.437 Å), and is 10.9 Å thick, with its lowest 50% of atoms held and Si outermost. In rev-vdW-DF2 it had the lowest surface energy of 18 endings of 9 low-index faces that aren't polar, each in its smallest cell, at chemical potentials midway between those of the film's equilibria with its two neighbouring solids. In rev-vdW-DF2's tests of this slab with Cl, CO and an adatom, a finer k-mesh than the energies' moved an energy of adsorption by up to 0.02 eV (2.5%), a wider cell (where the site was the same) by 0.009 eV (1.1%), and more held layers by 0.01 eV (1.2%), where the percentages are of those energies' mean size.", "method": "Plane-wave PAW DFT in our DFT code. rev-vdW-DF2 made the structures and vibrations, from starts that learned potentials proposed, and r²SCAN+rVV10, optB88-vdW and RPBE are single points on those structures. optB88-vdW is close kin to rev-vdW-DF2, so their agreement shows little. RPBE has no dispersion, so it binds large fragments too weakly, to the slab and to each other. A star marks what is adsorbed. Energies are electronic, with no zero-point energy unless they say so. PET-MAD ran with D3 dispersion. The slab is Ni36Si72, with its lowest 54 atoms held, in a cell of 1.15 nm² by 30 Å, with a dipole correction. Its k-mesh is 2×2 shifted for structures and 3×3 shifted for energies, which are extrapolated from a Gaussian smearing of 0.2 eV. Each energy had a search for lower electronic states. rev-vdW-DF2's also tested for a magnet, and the other methods have spin only where it found one. In a bond or a structure the slab's atoms are marked (s) and the layer's (l), and z is from the slab's highest atom under the layer alone. Atoms count as bonded within 1.22 times the sum of their covalent radii plus 0.1 Å, and hollows of different stacking aren't told apart. Wavenumbers are with the slab held still, so by the reduced mass the stretch of a bond to one of its atoms is too low, by up to about half where that atom is much the lighter. The layer is held still too, so the stretch of a heavy atom's bond to one of its light atoms can be several times too low. The layer's copies are spectators, and whatever the equation names is added to them. Every structure has that same count, which stay whole on the slab but are arranged anew, and its energy is taken against the layer alone, as its own search arranged it, which needn't be the lowest way. What is added can squeeze the spectators into the rest of a small cell, which can cost more than on a wide face at this coverage. Only a metal atom that is added, bare or in a complex, may bond to spectators, and not if one of its ligands is their like. Any other bond to one counts as another species, and so as another step. Whether such a layer would form, or last at a process's temperature, isn't tested here.", "the_layer_alone_in_rev-vdW-DF2": {"copies_by_their_bonds": {"Cl to 1 Si": 9}}, "known_errors": ["Against 9 binding energies of H, O and small molecules on Ru, Rh and Ir, derived from measurements, the mean absolute error was 0.33 eV (29% of the mean size) in rev-vdW-DF2, 0.49 (43%) in r²SCAN+rVV10, 0.33 (29%) in optB88-vdW and 0.29 (25%) in RPBE. In rev-vdW-DF2, all of them were too strong. RPBE's error is mostly that of NH₃ and two alkanes, which it binds too weakly or not at all. In rev-vdW-DF2, 7 differences between them of over 0.2 eV (0.61 on average) were 25% off, and 100% had the right sign. So rev-vdW-DF2 missed our pass mark (0.2 eV and 25%, with differences under 50% off and 85% right in sign). Trends between faces are barely tested. No measured case had a halogen, a precursor or a large ligand, or was on Mo or a compound.", "That check is of clean faces. Among spectators only two values were checked, water's binding among O on Ru and CO's barrier to burning among O on Rh (with 0.44 of a layer, against the measured 0.5), and the mean absolute error was 0.18 eV (20% of the mean size) in rev-vdW-DF2, 0.33 (37%) in r²SCAN+rVV10, 0.18 (21%) in optB88-vdW and 0.27 (30%) in RPBE. These are too few for a pass.", "A lower arrangement may exist. A fragment that is no step's reactant has seldom had such a start.", "Of 161 random states and tops on covered faces, a search twice as long from another seed found one lower by over 0.1 eV for 29 (18%), by 1.12 eV at most, and only a higher one for 25. It found one for 1 of the 2 that had none.", "In 14 random cases with no spin in the narrower cells, VASP's r²SCAN+rVV10 gave the saddles' heights over their two ends within 0.008 eV of this program's on average (1.0% of their mean size), and 0.04 eV at worst."], "search": "The learned potential PET-MAD relaxed 56 starts, and then 32 changes to the lowest. The starts brought the free molecule down onto the layer or into a hole in it, or took its poses from the clean face, so a lower form may lie behind a barrier. Some were set aside, as it left the surface (7 starts). Another learned potential relaxed the lowest again. DFT relaxed 3 of the proposed structures.", "reaction": "H2(g) → H2*", "its_energy_eV": {"covered": {"rev-vdW-DF2": -0.04, "r²SCAN+rVV10": -0.04, "optB88-vdW": -0.06, "RPBE": 0.0, "range": "0.06 eV, of values near zero (0.02 eV without RPBE)", "signs": "too near zero to tell"}, "clean": {"rev-vdW-DF2": -0.05, "r²SCAN+rVV10": -0.04, "optB88-vdW": -0.06, "RPBE": 0.02}}, "rise_from_the_clean_face_eV": {"rev-vdW-DF2": 0.01, "r²SCAN+rVV10": 0.0, "optB88-vdW": 0.0, "RPBE": -0.01, "range": "0.02 eV, of values near zero (0.01 eV without RPBE)", "signs": "too near zero to tell"}, "in_rev-vdW-DF2": {"bonded": "it lies clear of the slab", "bonded_on_the_clean_face": "no bond to the slab", "bonds_to_the_slab_Å": "none, and the nearest contact is 4.99 Å", "own_bonds_Å": {"H1–H2": 0.75}, "bader_charge_e": -0.0, "bader_charges_e": {"H1": 0.0, "H2": -0.0}, "work_function_eV": {"the_layer_alone": 5.79, "with_it": 5.79}, "wavenumbers_cm-1": "53 73 106 120 134 4291", "to_the_nearest_spectators_Å": ["H1–Cl(l) 3.27", "H1–Cl(l) 3.29", "H1–Cl(l) 3.29"], "structure_Å": "H1 0.00 0.00 4.48; H2 -0.01 -0.01 5.23; Cl(l) -1.91 -1.09 2.07; Cl(l) 0.02 2.24 2.07; Cl(l) 1.94 -1.09 2.07"}, "run_times": ["a search for a fragment's layers with the learned potential PET-MAD (126 atoms): 3,204 s on 16 vCPUs (AMD EPYC).", "anneals by molecular dynamics, and relaxations with a learned potential, and not DFT (117 atoms): 28 s on one shared H100.", "relaxations with a learned potential, and not DFT, 2 runs (117 to 119 atoms): 1 s each on one shared H100.", "rev-vdW-DF2 relaxation of a slab in our DFT code, 4 runs (117 to 119 atoms): 87 to 242 s each on 16 vCPUs (AMD EPYC, Intel Xeon).", "rev-vdW-DF2 single point on a slab in our DFT code, with a search for lower electronic states, 4 runs (117 to 119 atoms): 42 to 847 s each on 16 vCPUs (AMD EPYC, Intel Xeon).", "a search for a fragment's poses with the learned potential PET-MAD (110 atoms): 163 s on 16 vCPUs (Intel Xeon).", "a search for a fragment's poses among spectators with the learned potential PET-MAD (119 atoms): 286 s on 16 vCPUs (Intel Xeon).", "r²SCAN+rVV10 single point on a slab in our DFT code, with a search for lower electronic states, 2 runs (117 to 119 atoms): 182 to 245 s each on 16 vCPUs (AMD EPYC).", "optB88-vdW single point on a slab in our DFT code, with a search for lower electronic states, 2 runs (117 to 119 atoms): 77 to 156 s each on 16 vCPUs (AMD EPYC).", "RPBE single point on a slab in our DFT code, with a search for lower electronic states, 2 runs (117 to 119 atoms): 54 to 92 s each on 16 vCPUs (AMD EPYC, Intel Xeon).", "rev-vdW-DF2 force constants of an adsorbate by finite differences in our DFT code (119 atoms): 783 s on 16 vCPUs (Intel Xeon)."]}